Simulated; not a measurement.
{"formula": "Be2C", "space_group": "Fm-3m", "property": "relaxed structure and ground state", "method": {"name": "BLYP", "program": "dft", "in_general": "The crystal is relaxed with density functional theory in a plane-wave PAW code, using BLYP, a GGA functional, with spin. DFT starts from a learned potential's guess (PET-MAD or PET-OMat) where that lies near the starting structure, and from the starting structure too where the guess goes far. A few collinear magnetic orders are tried wherever a moment survives, and the relaxation keeps the starting symmetry unless such an order lowers it. All this is at 0 K, for perfectly ordered crystals, without zero-point energy, spin–orbit coupling, a Hubbard U or long-range dispersion forces."}, "structure": {"cell": {"a": 4.345}, "sites": [["Be", "8c", 0.25, 0.25, 0.25], ["C", "4a", 0, 0, 0]], "relaxed_in": "BLYP", "starting_structure": "a measured one from the Crystallography Open Database", "before_relaxation": {"space_group": "Fm-3m", "cell": {"a": 4.33}, "sites": [["Be", "8c", 0.25, 0.25, 0.25], ["C", "4a", 0, 0, 0]]}}, "values": {"volume_Å3_per_atom": 6.84, "density_g_per_cm3": 2.43, "formation_energy_eV_per_atom": -0.329, "band_gap_eV": 1.58, "least_direct_gap_eV": 4.22, "magnetic_order": "none"}, "measured": ["Measured at an unlisted temperature: a = 4.330 Å (Wyckoff, Crystal Structures, volume 1, 1963; COD 9009053). The relaxed volume is 1.0% larger."], "notes_on_the_results": {"notes": ["Relaxed Be₂C: space group Fm-3m, 3 atoms in the primitive cell, 6.84 Å³ per atom, 2.43 g/cm³", "Neighbours: Be has 4 C at 1.88 Å [BeC₄ tetrahedron]. C has 8 Be at 1.88 Å [CBe₈ cube]. The shortest Be–Be distance is 2.17 Å.", "Formation energy: −0.329 eV per atom, from hcp Be (space group P6_3/mmc) and graphite (space group P6_3/mmc).", "Magnetism: no moments survive from a start with parallel spins.", "Band gap (BLYP): 1.58 eV, indirect, from Γ to X. The least direct gap is 4.22 eV, at Γ."]}, "run_times": {"this_calculation": ["BLYP single point, 2 runs (3 atoms): 1 s (432 k-points, spin-polarised) and 1 s (12×12×12 k-mesh) on 4 vCPUs (AMD EPYC).", "BLYP relaxation (3 atoms, 432 k-points, 4 steps): 1 s on 4 vCPUs (AMD EPYC).", "BLYP single point with band energies, 4 runs (3 atoms, 432 k-points): from 1 s (bands at 108 k-points) to 1 s (bands at 11 k-points) on 4 vCPUs, summing to 4 s.", "Together these used 28 vCPU-seconds."]}}